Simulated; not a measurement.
{"formula": "Ti2AlN", "space_group": "P6_3/mmc", "property": "dilute substitutional solute", "of": {"solute": "Ru"}, "method": {"name": "r²SCAN supercell, relaxed in a fixed cell and corrected for its strain", "program": "dft", "known_error": "In pure non-magnetic metals, plain r²SCAN missed 22 measured heats of solution by 0.13 eV on average and up to 0.5, 32 changes of volume by 0.6 Å³ and up to 3.8, with transition metals' the worst, and 18 bindings with a vacancy by 0.07 eV and up to 0.2, and all three heats at saturation were 0.3 to 0.7 eV too high; no compound was checked."}, "notes": ["One atom of Ru took the place of one of Al or Ti or N in a supercell of 96 atoms that repeats every 10.3 Å, and the atoms were relaxed in the fixed cell. Each of three unlike sites was calculated.", "No site between the atoms was calculated. Each relaxation kept its starting symmetry, so a lower form with less would have been missed. Zero-point motion and the entropy of vibrations are left out."], "values": {"replaces": "Al", "heat_of_solution_from_its_element_eV": -0.3, "chemical_potential_of_the_replaced_atom_for_that_heat_from_its_element_eV": -0.78, "heat_of_solution_at_saturation_eV": 0.99, "change_of_volume_Å3_per_solute_atom": -2.0}, "structure": {"cell": {"a": 2.976, "c": 13.622}, "sites": [["Ti", "4f", "1/3", "2/3", 0.5856], ["Al", "2c", "1/3", "2/3", 0.25], ["N", "2a", 0, 0, 0]], "relaxed_in": "r²SCAN", "starting_structure": "a calculated one from the Materials Project"}, "ground_state": {"method": "r²SCAN", "program": "dft", "energy_above_hull_meV_per_atom": 0, "magnetic_order": "none"}, "notes_on_the_results": {"notes": ["Its heat of solution on Al is −0.30 eV, counted from hcp Ru (space group P6_3/mmc), so dissolving it gives off heat. That is for the growth of the host that favours the solute most, with a chemical potential, counted from the element at 0 K, of −0.78 eV for Al, in equilibrium with solid Ti₂N from the Materials Project. It would be 1.25 eV on Ti and 5.18 eV on N, in the growth that favours each. So those differences aren't site preferences. In a growth in which the host is poorest in Al, the Ru prefers the site of Al to that of Ti by 2.04 eV. In a growth in which the host is poorest in Ti, the Ru prefers the site of Al to that of Ti by 1.07 eV. In a growth in which the host is poorest in N, the Ru prefers the site of Al to that of Ti by 1.98 eV. At saturation the heat on Al is 0.99 eV, with chemical potentials, counted from the elements at 0 K, of −1.22 eV for Ru and −0.71 eV for Al, in equilibrium with solid Ti₆N₅ from Alexandria, solid TiRu from the Materials Project and solid Ti₅Ru₆Al from Alexandria. That heat depends on how stable solid Ti₆N₅ and solid Ti₅Ru₆Al really are, for which only a predicted structure was used. The higher that is, the less dissolves.", "Relaxing moves the nearest atoms: 6 Ti by 0.01 Å inwards on average; 6 Al by 0.10 Å inwards on average. By the cell's stress and the host's bulk modulus, each atom of Ru would shrink the crystal by 2.0 Å³, or 15% of a mean atom's volume. The Ru has next to no moment."]}, "run_times": {"this_property": ["Choice of a supercell: 2 s on 16 vCPUs (Intel Xeon).", "r²SCAN single point, 3 runs (8 atoms, 2,160 k-points): 15 to 16 s each on 4 vCPUs, summing to 46 s.", "r²SCAN single point, 6 runs (96 atoms): from 58 s (18 k-points, spin-polarised) to 3.6 min (180 k-points) on 16 vCPUs (AMD EPYC), summing to 13 min.", "r²SCAN relaxation in a fixed cell, 6 runs (96 atoms, 18 k-points): from 40 s (4 steps) to 93 s (5 steps) on 16 vCPUs (AMD EPYC), summing to 6.9 min.", "Together these used 5.3 vCPU-hours.", "Its runs, timed or not, include those on the perfect crystal, but not any shared ones behind its elements' energies and its competing phases."]}}